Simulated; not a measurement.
{"formula": "BaSiF6", "space_group": "R-3m", "property": "point defect", "of": {"defect": "F vacancy"}, "method": {"name": "r²SCAN supercell at one k-point, searched from several starting structures in PBEsol, corrected for its size, and set against HSE06's band edges", "program": "VASP 6.6.1, with our DFT code for the band edges and the permittivity, and pydefect 0.10.1 for the correction", "known_error": "Seven anion vacancies' levels were 0.6 eV from measured ones on average; formation energies were 0.5 eV off for Schottky and Frenkel pairs, nearly all in halides, and a like calculation of neutral oxygen vacancies was 0.8 eV off."}, "notes": ["Charges from +1 to −1 were calculated, in a supercell of 64 atoms whose images lie 9.5 Å apart. There, at one mean-value k-point, away from Γ, VASP relaxed five defect structures with PBEsol, and then, with r²SCAN, the best at each charge that the defect held. A relaxation stops, often at its first step in the second functional, once it is predicted to gain under 4 meV more in the first or 8 meV in the second, and that gain is counted. One that runs out of steps may have up to 50 meV left. The size correction (after Kumagai and Oba) uses a static permittivity of 7.1 to 7.4 by axis.", "The remaining notes are on the crystal's structure and ground state.", "The gap of a halide in r²SCAN is typically 25 to 35% too narrow, by our tests."], "caution": "Some of these results are doubtful; see the notes after them.", "values": {"host_band_gap_eV": 10.16, "stable_charges": [1, 0, -1], "transition_levels": [{"charges": "+1/0", "above_valence_band_eV": 6.66, "below_conduction_band_eV": 3.5}, {"charges": "0/-1", "above_valence_band_eV": 7.47, "below_conduction_band_eV": 2.69}], "formation_energy_with_fermi_level_at_valence_band_top_eV": {"+1": -4.63, "0": 2.04, "-1": 9.51}, "formation_energy_with_fermi_level_in_mid_gap_eV": 0.46, "growth_for_these_energies": {"favours_the_defect": "most", "chemical_potentials_from_elements_at_0_K_eV": {"F": -4.54}, "in_equilibrium_with": ["elemental Si", "solid BaF₂ from the Materials Project"]}, "opposite_growth": {"chemical_potentials_from_elements_at_0_K_eV": {"F": -1.09}, "in_equilibrium_with": ["F₂ gas at 1000 K and 1 bar"], "adds_to_formation_energy_eV": 3.45}, "unpaired_electrons": {"+1": 0, "0": 1, "-1": 0}, "capture_of_a_carrier": {"charge_before": 0, "captures": "hole", "zero_phonon_line_eV": 6.66, "relaxation_energy_eV": 2.75, "mean_phonon_energy_meV": 61, "huang_rhys_factor": 45.2, "classical_barrier_to_nonradiative_capture_eV": 1.39, "emission_peak_if_radiative_eV": 3.91, "emission_width_at_300_K_eV": 1.06}}, "structure": {"cell": {"a": 7.199, "c": 6.981}, "sites": [["Ba", "3a", 0, 0, 0], ["Si", "3b", 0, 0, 0.5], ["F", "18h", 0.1099, 0.8901, 0.643]], "relaxed_in": "r²SCAN", "starting_structure": "a measured one from the Crystallography Open Database"}, "ground_state": {"method": "r²SCAN", "program": "our DFT code", "energy_above_hull_meV_per_atom": 0, "magnetic_order": "none"}, "notes_on_the_results": {"notes": ["Aligned by the mean electrostatic potential, HSE06's valence-band top lies 1.15 eV below r²SCAN's, and its conduction-band bottom 0.25 eV above r²SCAN's, whose gap is 8.77 eV with the supercell's settings. Unless it is said below, a deep level stays put while those edges move, so its depth changes by that edge's shift.", "At a charge of +1, its nearest Si (at first 1.69 Å away) moves about 0.2 Å outwards. At a charge of 0, with one unpaired electron and 50% of the atoms' spin on one Si, its nearest Si (at first 1.69 Å away) moves about 0.05 Å inwards. At a charge of −1, its nearest Si (at first 1.69 Å away) moves about 0.3 Å inwards.", "At a charge of 0 the defect can capture a hole from the valence-band top, which frees 6.66 eV. The atoms then move, by 3.5 amu^½ Å in mass-weighted distance, and give 2.75 eV to phonons, so the emission peaks at 3.91 eV. Of that relaxation, 0.69 eV is the correction for the cell's size, mostly for the ions' polarisation beyond it. The motion and its forces are only those within the cell. By the forces that set off that motion, the phonons' mean energy is 61 meV, and so the Huang–Rhys factor is 45. That makes the band 0.96 eV wide at half its height in the cold, and 1.06 eV at 300 K. The two states' parabolas cross 1.4 eV up, which is the classical barrier to capture without light. Any error in HSE06's gap passes into these energies. Stiff modes rule the phonons' mean energy, so the Huang–Rhys factor is a lower bound. The hole is taken from its band's edge, though by this method it first traps itself in this crystal, by 1.35 eV, which would lower the zero-phonon line by as much. In our tests in GaN, this method's emission peaks were 0.15 to 0.9 eV too low.", "F₂ is taken as no richer than at 1000 K and 1 bar, and all else is at 0 K. With the Fermi level less than 4.63 eV above the valence-band top, or less than 0.65 eV below the conduction-band bottom, its energy is below zero, so it would form until it had pushed the Fermi level back.", "HSE06 often makes so wide a gap too narrow, by a few tenths of an eV or, in the widest, by over 2 eV, so levels may lie further from one edge or both than is given, and one just inside the true gap may be missed. The edges' error also passes into the formation energies of charged states, and of those with a shallow or localised carrier."]}, "run_times": {"this_property": ["Our DFT code, r²SCAN single point (8 atoms, 100 k-points): 5 s on 4 vCPUs (AMD EPYC).", "Our DFT code, HSE06 single point (8 atoms, 54 k-points): 10 s on 16 vCPUs (AMD EPYC).", "Our DFT code, r²SCAN single point with band energies (8 atoms, 160 k-points, bands at 4 k-points): 6 s on 4 vCPUs (AMD EPYC).", "Our DFT code, r²SCAN DFPT Γ-point phonons, permittivity and Born charges with their ground state (8 atoms, 100 k-points, further k-points of its own for the field's response): 11 s on 16 vCPUs (AMD EPYC).", "pydefect, finite-size charge corrections, 6 runs: 2 to 3 s each on 4 vCPUs, summing to 15 s.", "Its runs, timed or not, include those on the perfect crystal, and any on an element, but not those behind its hull of competing phases."]}}